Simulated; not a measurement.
{"formula": "CaPd2Ge2", "space_group": "I4/mmm", "property": "electric field gradients and quadrupole couplings", "method": {"name": "r²SCAN", "program": "dft", "known_error": "In our tests on 74 crystals, 83 quadrupole couplings of various elements lay typically 10% from the measured ones, and within 25% four times in five, though small ones can be far off."}, "notes": ["The gradients are for atoms at rest. Vzz is the tensor's principal value of largest size. A coupling is the size of eQVzz/h, for the isotope's tabulated quadrupole moment Q (Stone, IAEA, INDC(NDS)-0833, 2021)."], "caution": "Some of these results are doubtful; see the notes after them.", "values": {"sites": {"Ca": {"Vzz_1e21_V_per_m2": -0.62, "asymmetry": 0.0, "Vzz_axis": "along c", "isotope": "43Ca", "quadrupole_coupling_size_MHz": 0.609, "highest_NQR_line_MHz": 0.131}, "Pd": {"Vzz_1e21_V_per_m2": null}, "Ge": {"Vzz_1e21_V_per_m2": 4.01, "asymmetry": 0.0, "isotope": "73Ge", "quadrupole_coupling_size_MHz": 19.0, "highest_NQR_line_MHz": 3.17}}}, "structure": {"cell": {"a": 4.309, "c": 10.102}, "sites": [["Ca", "2a", 0, 0, 0], ["Pd", "4d", 0, 0.5, 0.25], ["Ge", "4e", 0, 0, 0.3762]], "relaxed_in": "r²SCAN", "starting_structure": "a calculated one from the Materials Project"}, "ground_state": {"method": "r²SCAN", "program": "dft", "energy_above_hull_meV_per_atom": 0, "magnetic_order": "none"}, "notes_on_the_results": {"notes": ["In 10²¹ V/m², Vzz comes out as +1.91 (asymmetry 0.00) at Pd. That isn't given as a value, since it's what is left of large parts that cancel, on which our codes have disagreed.", "At Ge, a coarser mesh of k-points may change the gradient by up to a quarter, or by 0.04 × 10²¹ V/m² where it is small.", "The remaining notes are on the crystal's structure and ground state.", "Learned potentials relaxed some other structures of this formula and put them higher, and DFT didn't calculate them, so one may still be lower."]}, "run_times": {"this_property": ["r²SCAN single point with electric field gradients, 2 runs (5 atoms): 13 s (2,025 k-points) and 23 s (4,608 k-points) on 4 vCPUs (Intel Xeon)."]}}